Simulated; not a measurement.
{"formula": "ZnGa4As4S", "space_group": "R3m", "property": "point defect", "of": {"defect": "S vacancy"}, "method": {"name": "DD-RSH-CAM supercell at one k-point, with the atoms held where r²SCAN left them after a search in PBEsol, and corrected for its size", "program": "VASP 6.6.1, with our DFT code for the band gap and the permittivities, and pydefect 0.10.1 for the correction", "known_error": "Seven anion vacancies' levels were 0.2 eV from measured ones on average."}, "notes": ["Charges from +2 to 0 were calculated, in a supercell of 70 atoms whose images lie 10.5 Å apart. There, at one mean-value k-point, away from Γ, VASP relaxed seven defect structures with PBEsol, and then, with r²SCAN, the best at each charge that the defect held. A relaxation stops, often at its first step in the second functional, once it is predicted to gain under 4 meV more in the first or 8 meV in the second, and that gain is counted. One that runs out of steps may have up to 50 meV left. The size correction (after Kumagai and Oba) uses a static permittivity of 12.3 to 12.8 by axis."], "caution": "Some of these results are doubtful; see the notes after them.", "values": {"host_band_gap_eV": 1.61, "stable_charges": null, "transition_levels": [{"charges": "+2/0", "above_valence_band_eV": 0.23, "below_conduction_band_eV": 1.39}]}, "structure": {"cell": {"a": 3.977, "c": 48.6}, "sites": [["Zn", "3a", 0, 0, 0], ["Ga", "3a", 0, 0, 0.1994], ["Ga", "3a", 0, 0, 0.3978], ["Ga", "3a", 0, 0, 0.6003], ["Ga", "3a", 0, 0, 0.7985], ["As", "3a", 0, 0, 0.1486], ["As", "3a", 0, 0, 0.5496], ["As", "3a", 0, 0, 0.7477], ["As", "3a", 0, 0, 0.9505], ["S", "3a", 0, 0, 0.3501]], "relaxed_in": "r²SCAN", "starting_structure": "a calculated one, made by putting other elements into a structure from the Materials Project or the Crystallography Open Database and relaxing it with the learned potential PET-OMat"}, "ground_state": {"method": "r²SCAN", "program": "our DFT code", "energy_above_hull_meV_per_atom": 22, "magnetic_order": "none"}, "notes_on_the_results": {"notes": ["VASP then ran DD-RSH-CAM on three of the defect's structures and on the perfect cell, with the atoms held. Those are the states that were stable in r²SCAN or might become so, and the hybrid hasn't tested any other charge. The valence-band top is the perfect cell's highest level, moved by r²SCAN's step from its k-point to the true top, and the gap of 1.6 eV is DD-RSH-CAM's by our DFT code. DD-RSH-CAM's share of exact exchange falls from 100% at short range to 10% at long range, which is the inverse of the crystal's electronic permittivity, and is half way between at 0.4 Å.", "The study in r²SCAN has these doubts. A separate search, for the crystal's doping limits, found this defect lower, with a formation energy at the valence-band top of 4.07 eV at a charge of −2. So which charges are stable isn't settled, nor is any level or energy that this undercuts. The hybrid ran only on its structures, so a level beside a charge of −2 isn't settled here either.", "As the Fermi level rises through the gap, the defect's charge seems to go from +2 to 0. (+2/0) lies 0.23 eV above the valence-band top and 1.39 eV below the conduction-band bottom. It takes more than one electron at once (negative U), and there the charge +1 lies 0.13 eV higher. No negative state was found to be stable in the gap.", "Counting from the valence-band top, the study from r²SCAN's energies, in HSE06's gap of 1.4 eV, has (+2/0) at 0.06 eV. That puts (+2/0) 1.37 eV below HSE06's conduction-band bottom.", "At a charge of +2, its nearest Ga (at first 2.32 Å away) moves about 0.45 Å outwards, and its 3 nearest Zn (at first 2.44 Å away) move about 0.6 Å outwards. At a charge of 0, its nearest Ga (at first 2.32 Å away) moves about 0.6 Å inwards, and its 3 nearest Zn (at first 2.44 Å away) move by up to 0.5 Å outwards and 0.4 Å inwards.", "No run was made at a negative charge, since the search stops where PBEsol shows no level of the defect's own for more electrons, so such a state isn't ruled out. That near the valence-band top, and at so high a charge, (+2/0) may not lie in the gap at all, given the error of the correction for the cell's size. Not every starting structure settled in the search for a distortion that traps an electron at a charge of +2, so a lower state at a charge of +1 may have been missed.", "The remaining notes are on the crystal's structure and ground state.", "At its size, the gap in r²SCAN is typically 20 to 40% too narrow, by our tests, and can be under half the real one."]}, "run_times": {"this_property": ["Our DFT code, r²SCAN DFPT permittivity and Born charges with their ground state (10 atoms, 121 k-points, 484-point k-mesh for the density and further k-points of its own for the field's response): 2.3 min on 16 vCPUs (AMD EPYC).", "Our DFT code, RPA@r²SCAN dielectric matrix at one q-point with its ground state (10 atoms, 4 k-points, 926 empty bands, 150 eV screening cutoff): 12 s on 16 vCPUs (AMD EPYC).", "Our DFT code, DD-RSH-CAM single point (10 atoms, 100 k-points): 69 s on 16 vCPUs (Intel Xeon 6975P-C).", "Our DFT code, DD-RSH-CAM's screened stand-in single point with band energies (10 atoms, 100 k-points, bands at 2 k-points): 2.4 min on 16 vCPUs (AMD EPYC).", "Our DFT code, r²SCAN single point (10 atoms, 49 k-points): 7 s on 4 vCPUs (Intel Xeon 6975P-C).", "Our DFT code, HSE06 single point with band energies (10 atoms, 100 k-points, bands at 2 k-points): 1.9 min on 16 vCPUs (AMD EPYC).", "Our DFT code, r²SCAN single point with band energies (10 atoms, 100 k-points, bands at 4 k-points): 11 s on 4 vCPUs (AMD EPYC).", "Our DFT code, r²SCAN DFPT Γ-point phonons, permittivity and Born charges with their ground state (10 atoms, 121 k-points, 484-point k-mesh for the density and further k-points of its own for the field's response): 3.0 min on 16 vCPUs (AMD EPYC).", "pydefect, finite-size charge corrections, 11 runs: 2 s each on 4 vCPUs, summing to 22 s.", "Its runs, timed or not, include those on the perfect crystal, and the semilocal search for the defect's structures."]}}